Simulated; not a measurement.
{"fragment": "Co(CH2CHCH)(CO)3", "formula": "CoC6H4O3", "face": "CoSi₂(110)", "about": "Part of a network of reactions for the thermal atomic layer deposition of CoSi2 on itself. The slab was cut from the crystal at rev-vdW-DF2's lattice (a = 5.349 Å), and is 7.6 Å thick, with its lowest 60% of atoms held and Co and Si outermost. In rev-vdW-DF2 its surface energy is 16% above that of the lowest face that was tried, (111), at chemical potentials midway between those of the film's equilibria with its two neighbouring solids. In rev-vdW-DF2's tests of this slab with Cl, CO and an adatom, a finer k-mesh than the energies' moved an energy of adsorption by up to 0.03 eV (1.8%), a wider cell (where the site was the same) by 0.02 eV (1.3%), and more held layers by 0.03 eV (1.8%), where the percentages are of those energies' mean size.", "method": "Plane-wave PAW DFT. rev-vdW-DF2 made the structures and vibrations, from starts that learned potentials proposed, and r²SCAN+rVV10, optB88-vdW and RPBE are single points on those structures. optB88-vdW is close kin to rev-vdW-DF2, so their agreement shows little, and RPBE has no dispersion, so it binds large fragments too weakly. A star marks what is adsorbed. Each fragment is alone in its cell on a clean face, where a film that grows is crowded and rough. Energies are electronic, with no zero-point energy unless they say so. The slab is Co40Si80, with its lowest 72 atoms held, in a cell of 1.62 nm² by 25 Å, with a dipole correction. Its k-mesh is 2×2 shifted for structures and 2×2 shifted for energies, which are extrapolated from a Gaussian smearing of 0.2 eV. Each energy had a search for lower electronic states. rev-vdW-DF2's also tested for a magnet, and the other methods have spin only where it found one. Free molecules and solids were relaxed in rev-vdW-DF2 too, in cells and meshes of their own, and each method has one cutoff for them and the slab. Atoms count as bonded within 1.22 times the sum of their covalent radii plus 0.1 Å, and hollows of different stacking aren't told apart. Wavenumbers are with the slab held still, so by the reduced mass the stretch of a bond to one of its atoms is too low, by up to about half where that atom is much the lighter.", "search": "The learned potential PET-MAD relaxed 112 starts, which were made by docking it at random sites. It then tried 96 changes to the lowest. Another learned potential relaxed 144 more starts. DFT relaxed 4 of the proposed structures.", "known_errors": ["Against 9 binding energies of H, O and small molecules on Ru, Rh and Ir, derived from measurements, the mean absolute error was 0.33 eV (29% of the mean size) in rev-vdW-DF2, 0.49 (43%) in r²SCAN+rVV10, 0.33 (29%) in optB88-vdW and 0.29 (25%) in RPBE. In rev-vdW-DF2, all of them were too strong. RPBE's error is mostly that of NH₃ and two alkanes, which it binds too weakly or not at all. In rev-vdW-DF2, 7 differences between them of over 0.2 eV (0.61 on average) were 25% off, and 100% had the right sign. So rev-vdW-DF2 missed our pass mark (0.2 eV and 25%, with differences under 50% off and 85% right in sign). Trends between faces are barely tested. No measured case had a halogen, a precursor or a large ligand, or was on Mo or a compound.", "In all 26 whole reactions that were checked against tabulated enthalpies (of metal halides, carbonyls and RuO₄), all four methods put the way from the gaseous precursor to the film too far uphill, by a mean 1.6 to 1.9 eV a molecule (47% to 57% of the mean size). Their spread doesn't show this error, and how it's shared among the steps is unknown.", "A random 75 early fragments were searched again, about three times as hard and from another seed. In rev-vdW-DF2 that found a state over 0.1 eV lower (3% of a mean formation energy) in 6 of them, by at most 0.8 eV. The larger ones among them had had about 50 to 65 starts on PET-MAD, where later ones have 112."], "first_starts_that_became_something_else_on_PET-MAD": {"Co(CH2CHCH)(CO)2* + CO*": 37, "Co(CH2CHCHCO)(CO)2*": 3, "Co(CH2CHCH)(COCO)(CO)*": 3, "Co(CH2CHCH)C(CO)2* + O*": 2, "others": 8}, "formation_energy_eV": {"reaction": "Co(solid) + 6 CH4(g) + 3 H2O(g) → Co(CH2CHCH)(CO)3* + 13 H2(g)", "rev-vdW-DF2": 7.25, "r²SCAN+rVV10": 8.11, "optB88-vdW": 7.04, "RPBE": 9.45, "range": "2.41 eV, 30% of their mean size (1.07 eV without RPBE)", "signs": "agree"}, "in_rev-vdW-DF2": {"bonded": "Co to 1 Co and 1 Si; C to 1 Co and 1 Si (×2); C to 1 Si; O to 1 Si", "bonds_to_the_slab_Å": {"Co1–Si(s)": [2.44], "Co1–Co(s)": [2.62], "C2–Si(s)": [2.0], "C2–Co(s)": [2.07], "C6–Si(s)": [1.93], "C11–Co(s)": [1.84], "C11–Si(s)": [2.17], "O12–Si(s)": [1.87]}, "own_bonds_Å": {"Co1–C2": 2.15, "Co1–C4": 2.14, "C2–C4": 1.42, "C4–C6": 1.52, "Co1–C9": 1.76, "C9–O10": 1.15, "Co1–C11": 1.8, "C11–O12": 1.28, "Co1–C13": 1.78, "C13–O14": 1.15}, "bader_charge_e": -1.99, "bader_charges_e": {"Co1": 0.54, "C2": -0.72, "C4": -0.09, "C6": -0.61, "C9": 0.96, "O10": -1.11, "C11": 0.34, "O12": -1.27, "C13": 0.93, "O14": -1.12}, "work_function_eV": {"clean": 5.1, "with_it": 4.92}, "d_band_centre_of_the_bonded_atoms_when_clean_eV": -1.15, "largest_move_of_a_slab_atom_Å": 0.29, "poses_and_their_eV_above_it_on_the_structures_mesh": [["Co to 1 Co and 1 Si; C to 1 Co and 1 Si (×2); C to 1 Si; O to 1 Si", 0.0], ["Co to 1 Co and 2 Si; C to 1 Co and 1 Si (×2); C to 1 Co (×2); C to 1 Si; O to 1 Co", 0.01], ["Co to 1 Co and 1 Si; C to 1 Co and 1 Si; C to 1 Si; C to 1 Co", 0.03], ["Co to 1 Co and 1 Si; C to 1 Co and 1 Si; C to 1 Co (×2); C to 1 Si", 0.04]], "structure_Å": "Co1 0.00 0.00 2.22; C2 1.35 1.56 1.62; H3 0.98 2.46 2.12; C4 2.04 0.60 2.41; H5 2.26 0.88 3.45; C6 2.97 -0.44 1.82; H7 2.93 -1.39 2.38; H8 4.01 -0.07 1.86; C9 0.40 -0.94 3.66; O10 0.62 -1.56 4.60; C11 -0.98 -1.30 1.45; O12 -2.10 -1.88 1.65; C13 -1.32 1.00 2.86; O14 -2.17 1.56 3.40; Co(s) 0.21 -1.46 0.05; Si(s) 0.44 0.86 -0.02; Co(s) 2.54 1.87 -0.05; Si(s) 2.46 -0.65 -0.04; Si(s) -1.89 -2.52 -0.09"}, "run_times": ["a search for a fragment's poses with the learned potential PET-MAD (134 atoms): 2,175 s on 16 vCPUs (AMD EPYC).", "relaxations with a learned potential, and not DFT (134 atoms): 52 s on one shared H100.", "rev-vdW-DF2 relaxation of a slab, 5 runs (120 to 134 atoms): 55 to 1,599 s each on 16 vCPUs (AMD EPYC, Intel Xeon).", "rev-vdW-DF2 single point on a slab, with a search for lower electronic states, 4 runs (120 to 134 atoms): 35 to 497 s each on 16 vCPUs (AMD EPYC).", "r²SCAN+rVV10 single point on a slab, with a search for lower electronic states, 2 runs (120 to 134 atoms): 194 to 339 s each on 16 vCPUs (AMD EPYC, Intel Xeon).", "optB88-vdW single point on a slab, with a search for lower electronic states, 2 runs (120 to 134 atoms): 44 to 78 s each on 16 vCPUs (AMD EPYC, Intel Xeon).", "RPBE single point on a slab, with a search for lower electronic states, 2 runs (120 to 134 atoms): 42 to 92 s each on 16 vCPUs (Intel Xeon).", "rev-vdW-DF2 force constants of an adsorbate by finite differences in the DFT code, 3 runs (134 atoms): 710 to 1,185 s each on 16 vCPUs (AMD EPYC)."]}